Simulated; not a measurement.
{"formula": "Sr2Pt4Zn3Sb", "space_group": "P-4m2", "property": "Mössbauer parameters", "of": {"nucleus": "121Sb"}, "method": {"name": "r²SCAN", "program": "dft", "known_error": "In our tests its isomer shifts missed 16 measured ones by 0.5 mm/s on average, and its quadrupole couplings missed 83 measured ones of various elements, three of them Sb's, by 10% in the median."}, "notes": ["The parameters are for atoms at rest. Velocities are for the γ ray of 37.13 keV. The coupling is eQVzz, for the ground level's tabulated quadrupole moment Q of −543 mb (Stone, IAEA, INDC(NDS)-0833, 2021).", "The isomer shift is against InSb, from the density at the nucleus by a straight line that is fitted to the measured shifts of 16 sites. In our tests that line put InSb itself at +0.47 mm/s, and not at zero. How well it ranks similar crystals hasn't been tested.", "Spin–orbit coupling is left out, which can move the gradients at and beside Pt and Sb. In our tests it moved some heavy elements' by next to nothing, and Bi's in Bi₂Se₃ by over half."], "values": {"sites": {"Sb": {"isomer_shift_mm_per_s": 1.35, "quadrupole_coupling_mm_per_s": 1.85, "Vzz_1e21_V_per_m2": -4.21, "asymmetry": 0, "Vzz_axis": "along c"}}}, "structure": {"cell": {"a": 4.392, "c": 10.529}, "sites": [["Sr", "2g", 0, 0.5, 0.2354], ["Pt", "1a", 0, 0, 0], ["Pt", "1b", 0.5, 0.5, 0], ["Pt", "2g", 0, 0.5, 0.6353], ["Zn", "1c", 0.5, 0.5, 0.5], ["Zn", "2g", 0, 0.5, 0.8748], ["Sb", "1d", 0, 0, 0.5]], "relaxed_in": "r²SCAN", "starting_structure": "a calculated one from the Alexandria database"}, "ground_state": {"method": "r²SCAN", "program": "dft", "energy_above_hull_meV_per_atom": 99, "magnetic_order": "none"}, "notes_on_the_results": {"notes": ["By Löwdin's projections, Sb's valence shell holds 1.59 s and 3.61 p electrons, of which the p orbital along the axis of Vzz holds 1.17 electrons, and the two across it 1.22 each on average. These counts move charge from anions to cations, so they compare only between sites with like neighbours, and to about 0.03 electron. In our tests an imbalance of under 0.2 electron followed the gradient poorly. In a few test crystals an s electron was worth about −19 mm/s of shift, and a p electron +1."]}, "run_times": {"this_property": ["r²SCAN single point with electric field gradients, 2 runs (10 atoms): 15 s (968 k-points) and 31 s (1,960 k-points) on 16 vCPUs.", "r²SCAN single point (10 atoms, 432 k-points): 71 s on 4 vCPUs (Intel Xeon).", "Together these used 17 vCPU-minutes."]}}